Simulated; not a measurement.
{"formula": "Ba2TaAs3", "space_group": "Cmcm", "property": "optical response and colour of a metal", "method": {"name": "r²SCAN+rVV10", "program": "dft", "known_error": "In our tests on 21 metals, its reflectance near 633 nm missed the measured one by 4 percentage points in the median, but by 19 to 28 in copper, TiN and AuAl₂, and in an earlier test by 38 in VN."}, "notes": ["The spectrum is that of independent particles, without local fields or spin–orbit coupling. The free electrons' damping isn't calculated, but taken as 0.1 eV. The transitions between bands are smeared by 0.1 eV, and their lifetimes, which would smooth peaks and dips, are left out.", "A reflectance is a flat surface's at normal incidence, and the colour is that of its mirror reflection in daylight. They and ε are means over polarisations. The film is free-standing and has that mean ε, and the sunlight is AM1.5G. The sphere is far smaller than the wavelength, and a value for a range is a mean over photon energy.", "The lowest plasmon is taken as the first energy at which ε₁ rises through zero with an ε₂ under 2, or under 5 if that zero is sharp. The strongest peak of energy loss can lie far higher. Over 8 eV ε₁ often grazes zero, so the plasmon can be many eV wide, and another zero could have counted. Its energy hasn't been tested against measurement."], "structure": {"cell": {"a": 12.879, "b": 9.134, "c": 5.756}, "sites": [["Ba", "8g", 0.1458, 0.1691, 0.25], ["Ta", "4c", 0, 0.5843, 0.25], ["As", "4c", 0, 0.8534, 0.25], ["As", "8e", 0.3442, 0, 0]], "relaxed_in": "r²SCAN+rVV10", "starting_structure": "a guess, made by putting other elements into another crystal's structure, and relaxing or resizing it with learned potentials"}, "values": {"unscreened_plasma_energy_of_free_electrons_eV": 2.03, "least_unscreened_plasma_energy_over_polarisations_eV": 1.09, "polarisation_of_plasmon_and_onset": "along c", "lowest_plasmon_eV": 11.47, "interband_onset_eV": null, "reflectance_percent": {"450 nm": 38, "550 nm": 35, "633 nm": 36, "650 nm": 36}, "permittivity_at_633_nm": {"ε1": 11, "ε2": 9.0}, "interband_ε2": {"0.5 eV": 1.7, "0.75 eV": 6.3, "1 eV": 3.1, "1.25 eV": 4.3, "1.5 eV": 5.9, "2 eV": 9.1, "3 eV": 12, "5 eV": 8.3}, "colour_CIELAB": {"L*": 66, "a*": 2, "b*": -2, "C*": 3}, "sunlight_absorbed_by_an_opaque_piece_percent": 64, "daylight_through_a_10_nm_film_percent": 40, "width_of_hyperbolic_range_eV": 0.47, "absorption_of_a_small_sphere_in_water_um2_per_um3": {"400 to 700 nm": 9.4, "700 to 1350 nm": 3.6}, "mean_interband_ε2_from_800_to_2500_nm": 4.3}, "ground_state": {"method": "r²SCAN+rVV10", "program": "dft", "energy_above_hull_meV_per_atom": 0, "magnetic_order": "none"}, "notes_on_the_results": {"notes": ["The free electrons' plasma energy is 2.03 eV (1.2 along a, 1.1 along b and 3.1 along c). The plasmon is given for light polarised along c, where the crystal conducts best. That polarisation's ε₁ first rises through zero at 0.92 eV, but with an ε₂ of 3.6 that is too damped to count as a plasmon. With such a loss a zero counts only if its width is under a fifth of its energy, and this one's width is 0.20 eV, which depends on the assumed damping. The lowest zero that is sharp, or has little loss, is the plasmon at 11.47 eV.", "Up to 8 eV, the mean ε₂ of the transitions between bands has local peaks of 6.4 at 0.8 eV and 13 at 3.2 eV. For light polarised along c, the ε₂ of the transitions between bands is already over 1 at 0.3 eV, the lowest energy that is looked at, so no onset is given. A clear window, in which it stays under 1 just above the plasmon, is looked for only where the plasmon lies under 5 eV.", "At 633 nm, depending on the polarisation, it reflects 32% along a, 36% along b and 41% along c, a contrast of 9 points.", "Between 0.5 and 5 eV, a small sphere of it in water absorbs with its most prominent peak at 0.84 eV, where its cross-section for each volume is 10 μm² per μm³ and ε is −3.3 + 3.7i for the polarisation that absorbs most. By 5 eV that cross-section has risen further, to 47. The sphere's plasmon needs ε₁ near −3.5 and a small ε₂.", "From 0.35 eV to 0.82 eV the crystal is hyperbolic: ε₁ is negative for one polarisation and positive for another, and in both larger in size than ε₂. The loss matters least at 0.52 eV, where ε is 10 + 2.4i along a, 11 + 1.5i along b and −35 + 9.5i along c. Its lower end is set by the positive ε₁, and just beyond it ε is 3.1 + 3.9i along b. Its upper end is set by the negative ε₁, and just beyond it ε is −3.8 + 3.8i along c."]}, "run_times": {"this_property": ["r²SCAN+rVV10 single point with independent-particle optics (12 atoms, 192 k-points, 122 empty bands): 34 min on 16 vCPUs (AMD EPYC)."]}}